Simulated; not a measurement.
{"formula": "Hf5PdSn3", "space_group": "P6_3/mcm", "property": "electric field gradients and quadrupole couplings", "method": {"name": "r²SCAN", "program": "our DFT code", "known_error": "In our tests on 74 crystals, 83 quadrupole couplings of various elements lay typically 10% from the measured ones, and within 25% four times in five, though small ones can be far off."}, "notes": ["The gradients are for atoms at rest. Vzz is the tensor's principal value of largest size. A coupling is the size of eQVzz/h, for the isotope's tabulated quadrupole moment Q (Stone, IAEA, INDC(NDS)-0833, 2021). A site's number counts its element's sites in the structure's order.", "Spin–orbit coupling is left out, which can move the gradients at and beside Hf and Sn. In our tests it moved some heavy elements' by next to nothing, and Bi's in Bi₂Se₃ by over half.", "The gradient at Pd is what is left of large parts that cancel. In our repeats of gradients over 0.3 × 10²¹ V/m² that passed our other checks, our DFT code's and VASP's sizes differed by over a quarter at 3 of 36 sites of Pd and 12 of 55 of Pt."], "caution": "Some of these results are doubtful; see the notes after them.", "values": {"sites": {"Hf1": {"Vzz_1e21_V_per_m2": -4.47, "asymmetry": 0.0, "Vzz_axis": "along c (towards a neighbouring Hf)", "isotope": "177Hf", "quadrupole_coupling_size_MHz": 364, "highest_NQR_line_MHz": 78.1}, "Hf2": {"Vzz_1e21_V_per_m2": 4.95, "asymmetry": 0.58, "Vzz_axis": "along c", "isotope": "177Hf", "quadrupole_coupling_size_MHz": 403, "highest_NQR_line_MHz": 83.3}, "Pd": {"Vzz_1e21_V_per_m2": -4.59, "asymmetry": 0.0, "isotope": "105Pd", "quadrupole_coupling_size_MHz": 73.2, "highest_NQR_line_MHz": 22.0}, "Sn": {"Vzz_1e21_V_per_m2": 6.6, "asymmetry": 0.25}}}, "structure": {"cell": {"a": 8.623, "c": 5.808}, "sites": [["Hf", "4d", "1/3", "2/3", 0], ["Hf", "6g", 0.272, 0, 0.25], ["Pd", "2b", 0, 0, 0], ["Sn", "6g", 0.6143, 0, 0.25]], "relaxed_in": "r²SCAN", "starting_structure": "a calculated one from the Open Quantum Materials Database"}, "ground_state": {"method": "r²SCAN", "program": "our DFT code", "energy_above_hull_meV_per_atom": 42, "magnetic_order": "none"}, "notes_on_the_results": {"notes": ["At Pd and Sn, a coarser mesh of k-points may change the gradient by up to a quarter, or by 0.04 × 10²¹ V/m² where it is small."]}, "run_times": {"this_property": ["Our DFT code, r²SCAN single point with electric field gradients, 2 runs (18 atoms): 23 s (324 k-points) and 37 s (704 k-points) on 16 vCPUs (Intel Xeon)."]}}